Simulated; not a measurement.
{"formula": "SrV2O6", "space_group": "C2/m", "property": "refractive index and optical absorption", "method": {"name": "r²SCAN by independent particles, moved to HSE06's gap, without excitons, local fields, phonons or spin–orbit coupling", "program": "dft", "known_error": "In our tests on 54 crystals with direct gaps over 1.2 eV, it missed the refractive index measured below the gap by 3% on average, while Abbe numbers were about a quarter too high, and absorption near the edge was often only half the measured."}, "notes": ["The onsets share the error of HSE06's gap. In our tests on 25 oxides of early transition metals to which it gave 2 to 4 eV, HSE06 missed the measured gap, mostly an edge of absorption, by 0.4 eV on average, and was usually too wide.", "Coordinates of k are in the reciprocal axes of the conventional cell.", "The remaining notes are on the crystal's structure and ground state.", "In our tests on thirteen oxides of pentavalent V, the gap in r²SCAN was from 13% narrower than the measured one to 30% wider, and more often wider."], "values": {"refractive_index_at_long_wavelengths": 2.16, "electronic_permittivity": 4.65, "refractive_index_at_589_nm": 2.24, "refractive_index_at_589_nm_by_polarisation": {"nearly perpendicular to the ab plane": 2.15, "along b": 2.22, "at 6° from a": 2.35}, "birefringence_at_long_wavelengths": 0.172, "birefringence_at_589_nm": 0.199, "abbe_number": 18, "onset_of_direct_absorption_at_1_per_μm_eV": 4.16, "onset_above_band_gap_eV": 0.16, "onset_of_direct_absorption_at_10_per_μm_eV": 4.35, "direct_absorption_at_589_nm_per_μm": 0, "efficiency_of_an_ideal_solar_cell_0.5_μm_thick_by_direct_absorption_percent": 0.0}, "structure": {"cell": {"a": 9.298, "b": 3.635, "c": 7.397, "beta": 109.35}, "sites": [["Sr", "2a", 0, 0, 0], ["V", "4i", 0.1858, 0, 0.6307], ["O", "4i", 0.0244, 0, 0.6794], ["O", "4i", 0.3019, 0, 0.4355], ["O", "4i", 0.3184, 0, 0.8488]], "relaxed_in": "r²SCAN", "starting_structure": "a calculated one from the Alexandria database"}, "ground_state": {"method": "r²SCAN", "program": "dft", "energy_above_hull_meV_per_atom": 33, "magnetic_order": "none"}, "notes_on_the_results": {"notes": ["Every transition is moved up by 1.19 eV, which makes the least direct gap 4.16 eV, as in HSE06. The band gap in HSE06 is 4.00 eV, and without phonons nothing is absorbed between the two.", "The transition across r²SCAN's least direct gap, at a point near k = (0.48, 0.37, −0.03), is weak: its Kane energy 2|p|²/m is 0.17 eV, as a mean over polarisations. No transition at that point up to 3.0 eV higher has a mean Kane energy of 1 eV.", "Some polarisation reaches 1 per μm at 4.16 eV, and at 4.28 eV all of them do, a spread of 0.12 eV. The first polarisation lies at 6° from a and the last along b, 90° apart.", "Up to 11 eV, the mean ε₂, smoothed by 0.1 eV, has peaks of 7.8 at 4.8 eV, 5.7 at 6.8 eV and 5.6 at 8.6 eV.", "The remaining notes are on the crystal's structure and ground state.", "The crystal lies 33 meV per atom above another structure of this formula, a measured one (COD 1540209) in space group Pnma."]}, "run_times": {"this_property": ["HSE06 single point with band energies (9 atoms, 100 k-points, bands at 5 k-points): 14 s on 16 vCPUs (AMD EPYC).", "r²SCAN single point with independent-particle optics (9 atoms, 144 k-points, 72-point k-mesh for the optics, 78 bands, k·p interpolation between the k-points): 41 s on 4 vCPUs (AMD EPYC).", "r²SCAN single point with independent-particle optics (9 atoms, 144 k-points, 1 k-point for the optics, 30 empty bands): 14 s on 4 vCPUs (AMD EPYC).", "Together these used 7.4 vCPU-minutes."]}}